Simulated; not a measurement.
{"formula": "PbSe", "space_group": "Fm-3m", "property": "the elastic constants, and the bulk, shear and Young's moduli, in a hybrid", "method": {"name": "small strains in a hybrid, starting from the crystal as relaxed in PBE0", "program": "dft", "run_in": "PBE0", "as_run": ["The DFT code strained the relaxed crystal in PBE0. Its stresses are corrected for a coarse k-mesh by runs of r²SCAN."], "in_general": "The crystal is strained slightly along each independent direction, in the hybrid that relaxed it and its own magnetic order. Each cell's atoms are relaxed on a coarse k-mesh, and r²SCAN's change of stress on a fine one corrects for that, except in a magnetic or correlated insulator, or where a strain nearly closes r²SCAN's gap. The moduli are Hill's means at 0 K. The DFT code relaxes the crystal and each strained cell's atoms, and gives the stresses. Our own scripts combine them and fit the constants."}, "notes": ["The DFT code strained the relaxed crystal in PBE0. Its stresses are corrected for a coarse k-mesh by runs of r²SCAN."], "values": {"bulk_modulus_in_GPa": 52, "shear_modulus_in_GPa": 30, "Young's_modulus_in_GPa": 76}, "structure": {"cell": {"a": 6.167}, "sites": [["Pb", "4a", 0, 0, 0], ["Se", "4b", 0.5, 0.5, 0.5]], "relaxed_in": "PBE0", "starting_structure": "a measured one from the Crystallography Open Database"}, "notes_on_the_results": {"notes": ["Elastic constants in GPa (atoms relaxed under strains of about 1%): C₁₁ = 129, C₁₂ = 13.7, C₄₄ = 19.1.", "A polycrystal, by Hill's mean: bulk modulus 52.3 GPa, shear modulus 30.3 GPa, Young's modulus 76.2 GPa, Poisson's ratio 0.26.", "Held at the hybrid's lattice and not its own, and with its atoms relaxed, r²SCAN gives a bulk modulus of 52.9 GPa and a shear modulus of 29.9 GPa."]}, "run_times": {"this_calculation": ["r²SCAN relaxation in a fixed cell for the elastic constants, 3 runs (2 atoms, 1,024 k-points, 1 step): 4 to 9 s each on 4 vCPUs (AMD EPYC), summing to 21 s.", "PBE0 relaxation in a fixed cell for the elastic constants, 2 runs (2 atoms, 5×5×5 k-mesh, 1 step): 6 s each on 16 vCPUs (AMD EPYC).", "r²SCAN single point for the elastic constants, 4 runs (2 atoms): from 1 s (5×5×5 k-mesh) to 3 s (1,024 k-points) on 4 vCPUs (AMD EPYC), summing to 8 s.", "Together these used 5.1 vCPU-minutes."]}}